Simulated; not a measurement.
{"formula": "Ag2MoTe4O12", "space_group": "C2/c", "property": "Bader charges", "method": {"name": "r²SCAN, with Bader's analysis of the density", "program": "our DFT code", "known_error": "In our tests on over 100 crystals, our DFT code's and VASP's mean charges of an element differed by 0.01 e in the median, and by about 0.3 e at most, in perchlorates, where our DFT code's match a calculation with all the electrons."}, "notes": ["Sites are numbered by element in the order of the structure's list, and are given only where an element's atoms differ by 0.05 e or more.", "A Bader charge is not an oxidation state: in a salt it's usually smaller, and in an alloy it also counts how the atoms share the space.", "Our own script averages the atoms' charges, and gives any maximum of the density on a bond between two like atoms of a non-metal or metalloid to those atoms.", "The values leave out spin–orbit coupling.", "The remaining notes are on the crystal's structure and ground state.", "r²SCAN puts Cu's and Ag's filled d levels too high, so such a compound's gap is typically 0.8 to 1.5 eV too narrow, and can close."], "values": {"mean_charges_e": {"Ag": 0.73, "Mo": 2.82, "Te": 2.41, "O": -1.16}, "charges_of_unlike_sites_e": {"O1": -1.23, "O2": -0.95, "O3": -1.16, "O4": -1.2, "O5": -1.22, "O6": -1.2}, "mean_basin_volumes_Å3": {"Ag": 18.4, "Mo": 9.0, "Te": 17.4, "O": 14.0}}, "structure": {"cell": {"a": 17.642, "b": 5.764, "c": 11.513, "beta": 104.94}, "sites": [["Ag", "8f", 0.2135, 0.2253, 0.2672], ["Mo", "4e", 0, 0.3362, 0.25], ["Te", "8f", 0.0923, 0.2201, 0.5942], ["Te", "8f", 0.1552, 0.3248, 0.9305], ["O", "8f", 0.0107, 0.3746, 0.6336], ["O", "8f", 0.0214, 0.148, 0.1448], ["O", "8f", 0.1086, 0.4016, 0.3338], ["O", "8f", 0.1559, 0.157, 0.7496], ["O", "8f", 0.156, 0.4916, 0.5815], ["O", "8f", 0.2454, 0.0704, 0.0734]], "relaxed_in": "r²SCAN", "starting_structure": "a measured one from the Crystallography Open Database"}, "ground_state": {"method": "r²SCAN", "program": "our DFT code", "energy_above_hull_meV_per_atom": 0, "magnetic_order": "none"}, "run_times": {"this_property": ["Our DFT code, r²SCAN single point with Bader charges (38 atoms, 80 k-points): 36 s on 16 vCPUs (AMD EPYC)."]}}